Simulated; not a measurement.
{"formula": "Ca11Au4In9", "space_group": "Cmmm", "property": "electric field gradients and quadrupole couplings", "method": {"name": "r²SCAN", "program": "dft", "known_error": "These runs use's own PAW data, which differ from the ground state's."}, "notes": ["The gradients are for atoms at rest. Vzz is the tensor's principal value of largest size. A coupling is the size of eQVzz/h, for the isotope's tabulated quadrupole moment Q (Stone, IAEA, INDC(NDS)-0833, 2021). A site's number counts its element's sites in the structure's order.", "Spin–orbit coupling is left out, which can move the gradients at and beside Au and In. In our tests it moved some heavy elements' by next to nothing, and Bi's in Bi₂Se₃ by over half."], "caution": "Some of these results are doubtful; see the notes after them.", "structure": {"cell": {"a": 15.089, "b": 22.689, "c": 3.69}, "sites": [["Ca", "2a", 0, 0, 0], ["Ca", "4g", 0.3074, 0, 0], ["Ca", "4i", 0, 0.1604, 0], ["Ca", "4i", 0, 0.3734, 0], ["Ca", "8p", 0.2368, 0.174, 0], ["Au", "8q", 0.1544, 0.3979, 0.5], ["In", "2c", 0.5, 0, 0.5], ["In", "8q", 0.101, 0.2665, 0.5], ["In", "8q", 0.1482, 0.0693, 0.5]], "relaxed_in": "r²SCAN", "starting_structure": "a calculated one from the Alexandria database"}, "values": {"sites": {"Ca1": {"Vzz_1e21_V_per_m2": 1.33, "asymmetry": 0.03, "isotope": "43Ca", "quadrupole_coupling_size_MHz": 1.31, "highest_NQR_line_MHz": 0.281}, "Ca2": {"Vzz_1e21_V_per_m2": 1.72, "asymmetry": 0.1, "isotope": "43Ca", "quadrupole_coupling_size_MHz": 1.7, "highest_NQR_line_MHz": 0.364}, "Ca3": {"Vzz_1e21_V_per_m2": -0.66, "asymmetry": 0.86, "isotope": "43Ca", "quadrupole_coupling_size_MHz": 0.653, "highest_NQR_line_MHz": 0.129}, "Ca4": {"Vzz_1e21_V_per_m2": 1.7, "asymmetry": 0.05, "isotope": "43Ca", "quadrupole_coupling_size_MHz": 1.68, "highest_NQR_line_MHz": 0.359}, "Ca5": {"Vzz_1e21_V_per_m2": 1.1, "asymmetry": 0.07, "isotope": "43Ca", "quadrupole_coupling_size_MHz": 1.08, "highest_NQR_line_MHz": 0.232}, "Au": {"Vzz_1e21_V_per_m2": 35.2, "asymmetry": 0.48, "Vzz_axis": "along c", "isotope": "197Au", "quadrupole_coupling_size_MHz": 465, "highest_NQR_line_MHz": 241}, "In1": {"Vzz_1e21_V_per_m2": 7.64, "asymmetry": 0.01, "isotope": "115In", "quadrupole_coupling_size_MHz": 143, "highest_NQR_line_MHz": 23.8}, "In2": {"Vzz_1e21_V_per_m2": 10.2, "asymmetry": 0.09, "isotope": "115In", "quadrupole_coupling_size_MHz": 190, "highest_NQR_line_MHz": 31.7}, "In3": {"Vzz_1e21_V_per_m2": 8.46, "asymmetry": 0.28, "isotope": "115In", "quadrupole_coupling_size_MHz": 158, "highest_NQR_line_MHz": 26.1}}}, "ground_state": {"method": "r²SCAN", "program": "dft", "energy_above_hull_meV_per_atom": 2, "magnetic_order": "none"}, "notes_on_the_results": {"notes": ["By Löwdin's projections in the DFT code, Au's d orbitals hold 9.66 electrons, and dxy + dx²−y² − (dxz + dyz)/2 − dz² is −0.01, with z along the axis of Vzz. These counts move charge from anions to cations, so they compare only between sites with like neighbours, and to about 0.03 electron. A positive imbalance makes Vzz more positive, but uneven p orbitals, which aren't counted, often outweigh it.", "The gradient at Au is less sure than the known error says. Those of linear gold(I) were 11 to 38% too small, and those of square-planar gold(III) up to 1.9 mm/s off, most of all where the measured one is near zero.", "At Ca1, Ca2, Ca3, Ca4, Ca5, In1, In2 and In3, a coarser mesh of k-points may change the gradient by up to a quarter, or by 0.04 × 10²¹ V/m² where it is small.", "Where the asymmetry is near 1, Vzz's sign and axis say little."]}, "run_times": {"this_property": ["r²SCAN single point with electric field gradients (24 atoms, 288 k-points): 2.7 min on 4 vCPUs (Intel Xeon).", "r²SCAN single point with electric field gradients on a coarser k-mesh as a check (24 atoms, 168 k-points): 2.5 min on 4 vCPUs (Intel Xeon).", "r²SCAN single point (24 atoms, 168 k-points): 69 s on 16 vCPUs (Intel Xeon).", "Together these used 39 vCPU-minutes."]}}